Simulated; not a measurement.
{"formula": "AlTiNbO6", "space_group": "P4_2nm", "property": "relaxed structure and formation energy", "method": {"name": "r²SCAN", "program": "dft", "known_error": "On oxides and halides in our tests, it missed measured formation enthalpies by 0.07 eV per atom and volumes by 1% on average. Its competing phases and elements may have used any of our builds. Put on one zero, their energies agreed within 0.13 meV per atom in nine of ten, but about one magnetic run in fifty ended in another state."}, "notes": ["A learned potential took the relaxation's first steps, and DFT finished it. No distortion of lower symmetry was looked for, except any that an order of spins or orbitals brings, so the crystal may be unstable against one.", "The hull is built from a list of measured and predicted phases of these elements, in the same method. Most of those were relaxed by a learned potential and then loosely by DFT, which in a few left the potential's cell as it was.", "In our tests the cohesive energies of 22 transition metals missed by 0.4 eV per atom on average, and a compound carries its elements' errors in proportion.", "A label such as O1 counts that element's sites, in the structure's order.", "The formation energy is relative to fcc Al, ω-Ti (lower in r²SCAN than its usual form), bcc Nb and O₂ molecules.", "Our list of phases has no other structure of this formula, so none was compared.", "The gap in r²SCAN is typically 20 to 30% too narrow, by our tests."], "structure": {"cell": {"a": 4.578, "c": 8.86}, "sites": [["Al", "2a", 0, 0, 0], ["Ti", "2a", 0, 0, 0.3308], ["Nb", "2a", 0, 0, 0.666], ["O", "4c", 0.1913, 0.1913, 0.1625], ["O", "4c", 0.1953, 0.1953, 0.8384], ["O", "4c", 0.2006, 0.2006, 0.4989]], "relaxed_in": "r²SCAN", "before_relaxation": {"source": "a guess, made by putting other elements into a known structure and scaling its cell", "space_group": "P4_2nm", "cell": {"a": 4.641, "c": 8.96}, "sites": [["Al", "2a", 0, 0, 0], ["Ti", "2a", 0, 0, 0.3308], ["Nb", "2a", 0, 0, 0.666], ["O", "4c", 0.1915, 0.1915, 0.1625], ["O", "4c", 0.1951, 0.1951, 0.8374], ["O", "4c", 0.2006, 0.2006, 0.4988]]}}, "values": {"formation_energy_eV_per_atom": -3.134, "energy_above_hull_meV_per_atom": 36, "cohesive_energy_eV_per_atom": 6.66, "band_gap_eV": 2.36, "gap_is_direct": true, "least_direct_gap_eV": 2.36, "density_g_per_cm3": 4.72, "volume_Å3_per_atom": 10.32, "magnetic_order": "none", "dimensions_of_bonding": 3, "is_polar": true, "nearest_neighbours_Å": {"Al–O": 1.9, "Ti–O": 1.94, "Nb–O": 1.97}, "neighbours": {"Al": "6 O (2 at 1.90, 2 at 1.91 and 2 at 1.94 Å) [AlO₆ octahedron, angles 81 to 98°]", "Ti": "6 O (2 at 1.94, 2 at 1.97 and 2 at 1.98 Å) [TiO₆ octahedron, angles 79 to 99°]", "Nb": "6 O (2 at 1.97, 2 at 1.98 and 2 at 2.00 Å) [NbO₆ octahedron, angles 79 to 99°]", "O1": "1 Al at 1.90 Å, 1 Ti at 1.94 Å and 1 Nb at 2.00 Å", "O2": "1 Al at 1.91 Å, 1 Ti at 1.97 Å and 1 Nb at 1.98 Å", "O3": "1 Al at 1.94 Å, 1 Nb at 1.97 Å and 1 Ti at 1.98 Å"}, "shortest_distances_of_other_pairs_Å": {"Al–Ti": 2.93, "Al–Nb": 2.96, "Ti–Nb": 2.97}, "lowest_mixture_of_other_formulas": [{"formula": "AlNbO4", "space_group": "C2/m", "share_of_atoms": 0.667, "formation_energy_eV_per_atom": -3.091, "structure_is_from": "the Materials Project"}, {"formula": "TiO2", "space_group": "I4_1/amd", "share_of_atoms": 0.333, "formation_energy_eV_per_atom": -3.326, "structure_is_from": "the Materials Project"}], "energy_above_that_mixture_meV_per_atom": 36}, "notes_on_the_results": {"notes": ["Through its 6 O, Al shares edges with 1 Ti and 1 Nb, and corners with 4 Ti and 4 Nb. Through its 6 O, Ti shares edges with 1 Al and 1 Nb, and corners with 4 Al and 4 Nb. Through its 6 O, Nb shares edges with 1 Al and 1 Ti, and corners with 4 Al and 4 Ti.", "The TiO₂ in the mixture lies 14 meV per atom below its usual form, which is in space group P4_2/mnm (COD 9001681).", "No moments survive from a start with parallel spins.", "The band gap is direct, at Γ."]}, "run_times": {"relaxation_and_ground_state": ["The learned potential PET-MAD, first guess at the structure, which DFT may not use (18 atoms): 11 s on 4 vCPUs (Intel Xeon).", "r²SCAN single point, 2 runs (18 atoms): 17 s (192 k-points) and 19 s (75 k-points, spin-polarised) on 4 vCPUs (AMD EPYC).", "r²SCAN relaxation (18 atoms, 75 k-points, 6 steps): 20 s on 4 vCPUs (AMD EPYC).", "r²SCAN single point with band energies, 2 runs (18 atoms, 75 k-points): 11 s (bands at 3 k-points) and 24 s (bands at 58 k-points) on 4 vCPUs (AMD EPYC).", "Together these used 6.8 vCPU-minutes."]}}